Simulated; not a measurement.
{"formula": "C12H10Br2O3", "space_group": "P-1", "property": "electric field gradients and quadrupole couplings", "method": {"name": "r²SCAN+rVV10", "program": "dft", "known_error": "In our tests on 74 crystals, 83 quadrupole couplings of various elements lay typically 10% from the measured ones, and within 25% four times in five, though small ones can be far off."}, "notes": ["The gradients are for atoms at rest. Vzz is the tensor's principal value of largest size. A coupling is the size of eQVzz/h, for the isotope's tabulated quadrupole moment Q (Stone, IAEA, INDC(NDS)-0833, 2021). A site's number counts its element's sites in the structure's order.", "Our tests had no ²H. Where water or a CH₃, NH₃ or NH₄ group turns, a measured coupling is an average, and can be far smaller.", "The remaining notes are on the crystal's structure and ground state.", "In a crystal of molecules, the gap in r²SCAN+rVV10 was typically 35 to 45% narrower than by G₀W₀ in our tests."], "caution": "Some of these results are doubtful; see the notes after them.", "values": {"sites": {"C1": {"Vzz_1e21_V_per_m2": -1.11, "asymmetry": 0.59}, "C2": {"Vzz_1e21_V_per_m2": -1.09, "asymmetry": 1.0}, "C3": {"Vzz_1e21_V_per_m2": -1.0, "asymmetry": 0.31}, "C4": {"Vzz_1e21_V_per_m2": 3.83, "asymmetry": 0.21}, "C5": {"Vzz_1e21_V_per_m2": 3.84, "asymmetry": 0.23}, "C6": {"Vzz_1e21_V_per_m2": 4.59, "asymmetry": 0.14}, "C7": {"Vzz_1e21_V_per_m2": 4.51, "asymmetry": 0.19}, "C8": {"Vzz_1e21_V_per_m2": 2.8, "asymmetry": 0.42}, "C9": {"Vzz_1e21_V_per_m2": -3.27, "asymmetry": 0.64}, "C10": {"Vzz_1e21_V_per_m2": 2.69, "asymmetry": 0.58}, "C11": {"Vzz_1e21_V_per_m2": -2.03, "asymmetry": 0.87}, "C12": {"Vzz_1e21_V_per_m2": 4.59, "asymmetry": 0.21}, "H1": {"Vzz_1e21_V_per_m2": 2.72, "asymmetry": 0.01, "isotope": "2H", "quadrupole_coupling_size_MHz": 0.188, "highest_NQR_line_MHz": 0.142}, "H2": {"Vzz_1e21_V_per_m2": 2.84, "asymmetry": 0.02, "isotope": "2H", "quadrupole_coupling_size_MHz": 0.197, "highest_NQR_line_MHz": 0.148}, "H3": {"Vzz_1e21_V_per_m2": 2.69, "asymmetry": 0.08, "isotope": "2H", "quadrupole_coupling_size_MHz": 0.186, "highest_NQR_line_MHz": 0.143}, "H4": {"Vzz_1e21_V_per_m2": 2.69, "asymmetry": 0.01, "isotope": "2H", "quadrupole_coupling_size_MHz": 0.186, "highest_NQR_line_MHz": 0.14}, "H5": {"Vzz_1e21_V_per_m2": 2.66, "asymmetry": 0.06, "isotope": "2H", "quadrupole_coupling_size_MHz": 0.184, "highest_NQR_line_MHz": 0.141}, "H6": {"Vzz_1e21_V_per_m2": 2.64, "asymmetry": 0.01, "isotope": "2H", "quadrupole_coupling_size_MHz": 0.183, "highest_NQR_line_MHz": 0.137}, "H7": {"Vzz_1e21_V_per_m2": 2.91, "asymmetry": 0.03, "isotope": "2H", "quadrupole_coupling_size_MHz": 0.201, "highest_NQR_line_MHz": 0.152}, "H8": {"Vzz_1e21_V_per_m2": 2.94, "asymmetry": 0.05, "isotope": "2H", "quadrupole_coupling_size_MHz": 0.203, "highest_NQR_line_MHz": 0.155}, "H9": {"Vzz_1e21_V_per_m2": 2.68, "asymmetry": 0.04, "isotope": "2H", "quadrupole_coupling_size_MHz": 0.185, "highest_NQR_line_MHz": 0.141}, "H10": {"Vzz_1e21_V_per_m2": 2.65, "asymmetry": 0.06, "isotope": "2H", "quadrupole_coupling_size_MHz": 0.183, "highest_NQR_line_MHz": 0.14}, "O1": {"Vzz_1e21_V_per_m2": 17.8, "asymmetry": 0.99, "isotope": "17O", "quadrupole_coupling_size_MHz": 11.0, "highest_NQR_line_MHz": 2.92}, "O2": {"Vzz_1e21_V_per_m2": -16.8, "asymmetry": 0.24, "isotope": "17O", "quadrupole_coupling_size_MHz": 10.4, "highest_NQR_line_MHz": 3.09}, "O3": {"Vzz_1e21_V_per_m2": 18.4, "asymmetry": 0.99, "isotope": "17O", "quadrupole_coupling_size_MHz": 11.4, "highest_NQR_line_MHz": 3.02}, "Br1": {"Vzz_1e21_V_per_m2": 71.1, "asymmetry": 0.04, "Vzz_axis": "towards a neighbouring C", "isotope": "79Br", "quadrupole_coupling_size_MHz": 531, "highest_NQR_line_MHz": 265}, "Br2": {"Vzz_1e21_V_per_m2": 75.7, "asymmetry": 0.12, "Vzz_axis": "towards a neighbouring C", "isotope": "79Br", "quadrupole_coupling_size_MHz": 565, "highest_NQR_line_MHz": 283}}}, "structure": {"cell": {"a": 6.144, "b": 8.031, "c": 11.532, "alpha": 91.06, "beta": 96.02, "gamma": 89.34}, "sites": [["C", "2i", 0.0648, 0.163, 0.3041], ["C", "2i", 0.1168, 0.8157, 0.8965], ["C", "2i", 0.1095, 0.2077, 0.1783], ["C", "2i", 0.1335, 0.3115, 0.3774], ["C", "2i", 0.1857, 0.8694, 0.7128], ["C", "2i", 0.1882, 0.3864, 0.1876], ["C", "2i", 0.1895, 0.2523, 0.8396], ["C", "2i", 0.2007, 0.9674, 0.8321], ["C", "2i", 0.2001, 0.4342, 0.3126], ["C", "2i", 0.2669, 0.6812, 0.8576], ["C", "2i", 0.305, 0.7119, 0.7478], ["C", "2i", 0.404, 0.193, 0.9026], ["H", "2i", 0.1073, 0.8333, 0.9897], ["H", "2i", 0.127, 0.3169, 0.471], ["H", "2i", 0.106, 0.3468, 0.8878], ["H", "2i", 0.1496, 0.0492, 0.3348], ["H", "2i", 0.2072, 0.2942, 0.7513], ["H", "2i", 0.236, 0.1267, 0.1469], ["H", "2i", 0.3235, 0.5758, 0.9099], ["H", "2i", 0.3917, 0.6354, 0.6894], ["H", "2i", 0.4043, 0.2024, 0.9973], ["H", "2i", 0.4529, 0.7453, 0.1242], ["O", "2i", 0.0596, 0.1043, 0.8346], ["O", "2i", 0.2314, 0.4735, 0.1082], ["O", "2i", 0.4128, 0.0203, 0.8679], ["Br", "2i", 0.3007, 0.9872, 0.5878], ["Br", "2i", 0.3011, 0.644, 0.3675]], "relaxed_in": "r²SCAN+rVV10", "starting_structure": "a measured one from the Crystallography Open Database"}, "ground_state": {"method": "r²SCAN+rVV10", "program": "dft", "energy_above_hull_meV_per_atom": 318, "magnetic_order": "none"}, "notes_on_the_results": {"notes": ["By Löwdin's projections, Br1's p orbital along the axis of Vzz holds 1.24 electrons, and the two across it 1.95 each on average; Br2's p orbital along the axis of Vzz holds 1.19 electrons, and the two across it 1.94 each on average. These counts move charge from anions to cations, so they compare only between sites with like neighbours, and to about 0.03 electron. In our tests such counts followed large changes of a gradient, but not always those of about 10%.", "Where the asymmetry is near 1, Vzz's sign and axis say little.", "The remaining notes are on the crystal's structure and ground state.", "Its volume ends 6% smaller than in the measured structure from which it began. The calculation leaves out thermal and zero-point expansion."]}, "run_times": {"this_property": ["r²SCAN+rVV10 single point with electric field gradients (54 atoms, 72 k-points): 31 s on 16 vCPUs (Intel Xeon).", "r²SCAN+rVV10 single point (54 atoms, 72 k-points): 61 s on 16 vCPUs (Intel Xeon).", "Together these used 25 vCPU-minutes."]}}